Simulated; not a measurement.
{"formula": "Sr3CdPtO6", "space_group": "R-3c", "property": "relaxed structure and formation energy", "method": {"name": "r²SCAN", "program": "dft", "known_error": "On oxides and halides in our tests, it missed measured formation enthalpies by 0.07 eV per atom and volumes by 1% on average. Its competing phases and elements may have used one too. Put on one zero, their energies agreed within 0.13 meV per atom in nine of ten, but about one magnetic run in fifty ended in another state."}, "notes": ["A learned potential took the relaxation's first steps, and DFT finished it. No distortion of lower symmetry was looked for, except any that an order of spins or orbitals brings, so the crystal may be unstable against one.", "The values with spin–orbit coupling rest on a further run, with no atom moved. All the others leave it out.", "The hull is built from a list of measured and predicted phases of these elements, in the same method. Most of those were relaxed by a learned potential and then loosely by DFT, which in a few left the potential's cell as it was.", "In our tests the cohesive energies of 22 transition metals missed by 0.4 eV per atom on average, and a compound carries its elements' errors in proportion.", "The formation energy is relative to fcc Sr (ferromagnetic in r²SCAN, unlike the real metal; the moments lower that metal by about 8 meV per Sr atom), hcp Cd, fcc Pt and O₂ molecules.", "Our list of phases has no other structure of this formula, so none was compared.", "In our tests on compounds of Rh, Ir, Pd, Pt or Au with oxygen or a halogen, the gap in r²SCAN was typically 30 to 50% narrower than HSE06's, which may itself be too wide."], "structure": {"cell": {"a": 9.637, "c": 11.674}, "sites": [["Sr", "18e", 0.3636, 0, 0.25], ["Cd", "6a", 0, 0, 0.25], ["Pt", "6b", 0, 0, 0], ["O", "36f", 0.0222, 0.1787, 0.3942]], "relaxed_in": "r²SCAN", "before_relaxation": {"source": "a measured one from the Crystallography Open Database", "space_group": "R-3c", "cell": {"a": 9.641, "c": 11.593}, "sites": [["Sr", "18e", 0.3637, 0, 0.25], ["Cd", "6a", 0, 0, 0.25], ["Pt", "6b", 0, 0, 0], ["O", "36f", 0.023, 0.1789, 0.3938]]}}, "values": {"formation_energy_eV_per_atom": -2.206, "energy_above_hull_meV_per_atom": 0, "cohesive_energy_eV_per_atom": 4.86, "band_gap_eV": 2.68, "gap_is_direct": false, "least_direct_gap_eV": 2.87, "density_g_per_cm3": 7.07, "volume_Å3_per_atom": 14.23, "magnetic_order": "none", "formation_energy_with_spin_orbit_eV_per_atom": -2.213, "band_gap_with_spin_orbit_eV": 2.6, "least_direct_gap_with_spin_orbit_eV": 2.65, "dimensions_of_bonding": 3, "is_polar": false, "nearest_neighbours_Å": {"Pt–O": 2.04, "Cd–O": 2.34, "Sr–O": 2.54}, "neighbours": {"Sr": "8 O at 2.54 to 2.73 Å", "Cd": "6 O at 2.34 Å [distorted CdO₆ trigonal prism]", "Pt": "6 O at 2.04 Å [PtO₆ octahedron]", "O": "1 Pt at 2.04 Å, 1 Cd at 2.34 Å and 4 Sr at 2.54 to 2.73 Å"}, "shortest_distances_of_other_pairs_Å": {"Cd–Pt": 2.92, "Sr–Pt": 3.23, "Sr–Cd": 3.5, "Sr–Sr": 3.64}, "lowest_mixture_of_other_formulas": [{"formula": "Sr4PtO6", "space_group": "R-3c", "share_of_atoms": 0.75, "formation_energy_eV_per_atom": -2.488, "structure_is_from": "the Materials Project"}, {"formula": "Cd2PtO4", "space_group": "Pbam", "share_of_atoms": 0.159, "formation_energy_eV_per_atom": -1.059, "structure_is_from": "OQMD"}, {"formula": "CdO", "space_group": "Fm-3m", "share_of_atoms": 0.091, "formation_energy_eV_per_atom": -1.257, "structure_is_from": "the Materials Project"}], "energy_above_that_mixture_meV_per_atom": -57}, "measured": ["Measured at an unlisted temperature: a = 9.641 Å and c = 11.593 Å (Acta Crystallographica C, 2001; COD 2011854). The relaxed volume is 0.6% larger. In the measured cell, the relaxed fractional coordinates put every atom within 0.01 Å of its measured place.", "Measured: volume 14.14 Å³/atom (293 K, diffraction)."], "notes_on_the_results": {"notes": ["Through its 8 O, Sr shares faces with 4 Sr and 2 Pt, edges with 4 Sr and 3 Cd, and corners with 4 Sr, 2 Cd and 2 Pt. Through its 6 O, Cd shares faces with 2 Pt, edges with 9 Sr, and corners with 6 Sr. Through its 6 O, Pt shares faces with 6 Sr and 2 Cd, and corners with 6 Sr.", "The relaxed crystal is itself among the listed phases, one from the Materials Project, and the Materials Project or the COD lists a sample in its space group.", "No moments survive from a start with parallel spins.", "The band gap is indirect, from the zone-boundary point k = (0.5, 0.5, 0) to Γ. The least direct gap lies at Γ. Here k is in the reciprocal axes of the conventional cell."]}, "run_times": {"relaxation_and_ground_state": ["The learned potential PET-MAD, first guess at the structure, which DFT may not use (22 atoms): 21 s on 4 vCPUs (Intel Xeon).", "r²SCAN single point, 3 runs (22 atoms): from 11 s (3×3×3 k-mesh) to 22 s (128 k-points) on 4 vCPUs (AMD EPYC), summing to 55 s.", "r²SCAN relaxation (22 atoms, 32 k-points, 5 steps): 18 s on 4 vCPUs (AMD EPYC).", "r²SCAN single point with band energies (22 atoms, 32 k-points, bands at 42 k-points): 16 s on 16 vCPUs (AMD EPYC).", "r²SCAN single point with band energies, 2 runs (22 atoms, 32 k-points): 16 s (bands at 20 k-points) and 17 s (bands at 19 k-points) on 4 vCPUs (AMD EPYC).", "r²SCAN+SOC single point with band energies (22 atoms, 3×3×3 k-mesh, bands at 8 k-points): 14 s on 16 vCPUs (AMD EPYC).", "Together these used 16 vCPU-minutes."]}}